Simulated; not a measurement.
{"formula": "Hf5Si3", "space_group": "P6_3/mcm", "property": "optical response and colour of a metal", "method": {"name": "r²SCAN", "program": "dft", "known_error": "In our tests on 21 metals, its reflectance near 633 nm missed the measured one by 4 percentage points in the median, but by 19 to 28 in copper, TiN and AuAl₂, and in an earlier test by 38 in VN."}, "notes": ["The spectrum is that of independent particles, without local fields or spin–orbit coupling. The free electrons' damping isn't calculated, but taken as 0.1 eV. The transitions between bands are smeared by 0.1 eV, and their lifetimes, which would smooth peaks and dips, are left out.", "A reflectance is a flat surface's at normal incidence, and the colour is that of its mirror reflection in daylight. They and ε are means over polarisations. The film is free-standing and has that mean ε, and the sunlight is AM1.5G. The sphere is far smaller than the wavelength, and a value for a range is a mean over photon energy.", "The lowest plasmon is taken as the first energy at which ε₁ rises through zero with an ε₂ under 2, or under 5 if that zero is sharp. The strongest peak of energy loss can lie far higher. Over 8 eV ε₁ often grazes zero, so the plasmon can be many eV wide, and another zero could have counted. Its energy hasn't been tested against measurement."], "values": {"unscreened_plasma_energy_of_free_electrons_eV": 3.03, "least_unscreened_plasma_energy_over_polarisations_eV": 2.63, "polarisation_of_plasmon_and_onset": "along c", "lowest_plasmon_eV": 18.96, "interband_onset_eV": null, "reflectance_percent": {"450 nm": 50, "550 nm": 53, "633 nm": 53, "650 nm": 52}, "permittivity_at_633_nm": {"ε1": 7.1, "ε2": 23}, "interband_ε2": {"0.5 eV": 48, "0.75 eV": 37, "1 eV": 25, "1.25 eV": 22, "1.5 eV": 24, "2 eV": 23, "3 eV": 15, "5 eV": 8.8}, "colour_CIELAB": {"L*": 77, "a*": 0, "b*": 2, "C*": 2}, "sunlight_absorbed_by_an_opaque_piece_percent": 47, "daylight_through_a_10_nm_film_percent": 21, "width_of_hyperbolic_range_eV": 0.0, "absorption_of_a_small_sphere_in_water_um2_per_um3": {"400 to 700 nm": 13, "700 to 1350 nm": 5.0}, "mean_interband_ε2_from_800_to_2500_nm": 30}, "structure": {"cell": {"a": 7.86, "c": 5.485}, "sites": [["Hf", "4d", "1/3", "2/3", 0], ["Hf", "6g", 0.2529, 0, 0.25], ["Si", "6g", 0.6094, 0, 0.25]], "relaxed_in": "r²SCAN", "starting_structure": "a calculated one from the Materials Project"}, "ground_state": {"method": "r²SCAN", "program": "dft", "energy_above_hull_meV_per_atom": 38, "magnetic_order": "none"}, "notes_on_the_results": {"notes": ["The free electrons' plasma energy is 3.03 eV (2.6 across c and 3.7 along c). The plasmon is given for light polarised along c, where the crystal conducts best. That polarisation's ε₁ first rises through zero at 1.15 eV, but with an ε₂ of 19 that is too damped to count as a plasmon. The lowest zero that is sharp, or has little loss, is the plasmon at 18.96 eV.", "Up to 8 eV, the mean ε₂ of the transitions between bands has a local peak of 11 at 6.8 eV. For light polarised along c, the ε₂ of the transitions between bands is already over 1 at 0.3 eV, the lowest energy that is looked at, so no onset is given. A clear window, in which it stays under 1 just above the plasmon, is looked for only where the plasmon lies under 5 eV.", "The absorption of a small sphere of it in water has no strong, clear peak between 0.5 and 5 eV, but rises to 42 μm² per μm³ by 5 eV. The sphere's plasmon needs ε₁ near −3.5 and a small ε₂.", "From 5.37 eV to 6.78 eV, ε₁ is negative for one polarisation and positive for another, and that is the widest of several such stretches. But to count as hyperbolic it has to be larger in size than ε₂ in both, and no such range is 0.05 eV wide. Within that stretch it comes nearest at 6.06 eV, where ε is 1.8 + 11i across c and −1.5 + 9.3i along c."]}, "run_times": {"this_property": ["r²SCAN single point with independent-particle optics (16 atoms, 288 k-points, 136 empty bands): 35 min on 4 vCPUs (AMD EPYC)."]}}